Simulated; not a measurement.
{"formula": "Zn2Sn2Sb3As", "space_group": "C2", "property": "spontaneous polarisation and its reversal", "method": {"name": "r²SCAN+rVV10, with a search for a non-polar structure from which the Berry phase could be followed, at 0 K", "program": "The DFT code, with our own scripts for that search", "known_error": "The error of these figures isn't known, since our tests against measurement counted no such run."}, "notes": ["Of five far references that were found, DFT was given only the two that a learned potential, PET-OMat, chose after relaxing each itself. No value here is the potential's.", "References were sought only in the crystal's primitive cell. An antipolar order that needs a larger cell wasn't tried, and could lie far lower, even below the crystal.", "The search can miss a real ferroelectric, as in our tests it did NaNO₂, which reverses by turning its groups.", "The values leave out spin–orbit coupling.", "The remaining notes are on the crystal's structure and ground state.", "With spin–orbit coupling a gap in r²SCAN+rVV10 is usually too narrow, so it needn't be nearer the real one than the gap without."], "caution": "Some of these results are doubtful; see the notes after them.", "structure": {"cell": {"a": 13.814, "b": 6.173, "c": 6.169, "beta": 116.41}, "sites": [["Zn", "4c", 0.1188, 0, 0.8542], ["Sn", "4c", 0.1221, 0.5256, 0.3826], ["Sb", "2a", 0, 0.2395, 0], ["Sb", "4c", 0.2496, 0.2633, 0.7794], ["As", "2b", 0, 0.7847, 0.5]], "relaxed_in": "r²SCAN+rVV10", "starting_structure": "a calculated one from the Open Quantum Materials Database"}, "values": {"spontaneous_polarisation_μC_per_cm2": null, "switching_barrier_upper_bound_meV_per_atom": null, "polar_well_depth_upper_bound_meV_per_atom": null, "ideal_switching_field_upper_bound_MV_per_cm": null}, "ground_state": {"method": "r²SCAN+rVV10", "program": "dft", "energy_above_hull_meV_per_atom": 11, "magnetic_order": "none"}, "notes_on_the_results": {"notes": ["This run failed a check, so its figures are only in these notes, as calculated, and aren't given as values. In r²SCAN+rVV10 the crystal's own gap is only 0.14 eV, under our limit of 0.15 eV, below which a Berry phase may not be converged. The non-polar structure that was found is so distant that, without a firm path to it, it says little of the polar well.", "No polarisation or barrier is given. The reference is a non-polar structure halfway to the reversed crystal, but it has no gap, or nearly none, in r²SCAN+rVV10 (whose gaps are usually too narrow). Each atom is taken straight to a nearby place of its kind in the reversed copy, so routes on which a group turns far, and most on which layers slide, aren't tried.", "Relaxed with its symmetry held, the reference has space group Immm, and came out 302 meV per atom above the crystal.", "With its own axes and origin, it has a = 4.487 Å, b = 5.899 Å and c = 14.908 Å, with Zn at 4i (0, 0, 0.4095), Sn at 4i (0, 0, 0.1426), Sb at 2b (0, 0.5, 0.5), Sb at 4j (0.5, 0, 0.3007) and As at 2d (0.5, 0, 0.5).", "The reference lies so high that it says little of how firmly the crystal is polar, and no depth is given for the polar well.", "The search found only far references, which take a large shear, or a shift of over 1.2 Å for some atom or 0.56 Å as a root mean square. A real crystal may well not switch by so long a route.", "The remaining notes are on the crystal's structure and ground state.", "In r²SCAN+rVV10, a gap as narrow as this crystal's is often half the real one, or less."]}, "run_times": {"this_property": ["The learned potential PET-OMat, screening of polarisation-switching paths (8 atoms, 5 paths): 27 s on 4 vCPUs (AMD EPYC).", "r²SCAN+rVV10 relaxation, 4 runs (8 atoms): from 17 s (200 k-points, 10 steps) to 36 s (96 k-points, 22 steps) on 16 vCPUs (AMD EPYC), summing to 95 s.", "r²SCAN+rVV10 relaxation (8 atoms, 72 k-points, 15 steps): 38 s on 4 vCPUs (AMD EPYC).", "r²SCAN+rVV10 single point (8 atoms, 480 k-points): 13 s on 16 vCPUs (AMD EPYC).", "Together these used 33 vCPU-minutes."]}}